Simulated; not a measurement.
{"material": "amorphous In₂Si₂O₇ on GaN", "family": "amorphous insulators on GaN and silicon carbide", "design": {"channel": "GaN", "host": "In", "guest": "Si", "share": 0.5, "nitrogen": 0}, "what": "one periodic stack of amorphous In₂Si₂O₇ and GaN(0001), with two interfaces", "formula": "Ga120In22H18N120O86Si22", "method": "Quenched from the melt with the learned potential PET-MAD, and partly relaxed in r²SCAN with the channel's inner planes held. The barriers use this stack's line-up, HSE06 edges for the channel, and dielectric-dependent PBE0 edges for the vibrating glass. The channel is two mirrored halves, whose backs are capped with hydrogen and face each other across a gap.", "check_against_measurements": {"summary": "Barriers for holes were compared with 18 photoemission values from three groups, mostly of simple oxides on GaN. A change of insulator within one group's values was 0.63 eV off, against 1.03 eV for predicting no change, but among the metal oxides alone it was hardly better than predicting no change. Barriers for electrons failed the same check (1.6 eV off, no better than no change), and oxynitrides, the interface's own dipole and the other properties are unchecked.", "properties": {"barrier for holes": {"bar": "missed, with an error in a change of 0.63 eV, where 0.5 was allowed and predicting no change gives 1.03", "least_change_taken_as_resolved": "0.65 eV"}}, "failed": {"barrier for electrons": "an error in a change of 1.63 eV, against a bar of 0.50 and 1.60 for predicting no change"}}, "known_limit": "Against 12 measured cases on GaN and SiC, ten of this method's conduction edges were within about 0.8 eV, as often high as low. MgO's was about 3 eV too low, and that of an oxide of Al and Ti 1.5 eV too high. So a change in the barrier for electrons between insulators was no better than predicting none.", "caveats": ["By our own rule, a cell is partly crystallised if its cations' strongest Bragg peak is over half a perfect crystal's. Glassy ones have 0.15 to 0.4 of it, and some lie between.", "The hybrid's gaps of these glasses can miss those of real films by about 2 eV either way. Silica's is 9.9 eV against a measured 8.9 (Afanas'ev and Stesmans, 2000), and MgO's barriers on GaN are 2.3 eV for holes and 0.1 for electrons, against a measured 1.2 and 2.8 (Supardan and colleagues, 2019)."], "against_photoemission": "This very pair wasn't compared. In the check's SiO₂ on GaN, the barrier for holes is within 0.1 eV of the median of 2 series of measurements (whose values span 1.2 eV). This design may miss by another amount.", "quench_ps": 13.8, "partly_crystallised": false, "strongest_bragg_peak_of_the_cations": 0.235, "barriers_ev": {"electrons": 0.342, "holes": 1.701}, "r2scan_gap_at_one_k_point_ev": 2.313, "largest_force_left_ev_angstrom": 0.047, "structure_from_learned_potential": {"lattice_angstrom": [[9.567, 5.524, 0.0], [-9.567, 5.524, 0.0], [0.0, 0.0, 47.719]], "sites_fractional": [["Ga", 0.9972, 0.4968, 0.5855], ["Ga", 0.1652, 0.8314, 0.5898], ["Ga", 0.9986, 0.9995, 0.5876], ["Ga", 0.1607, 0.3318, 0.5884], ["Ga", 0.3317, 0.6662, 0.5858], ["Ga", 0.3328, 0.1649, 0.5883], ["Ga", 0.4974, 0.5012, 0.5895], ["Ga", 0.6642, 0.8333, 0.5858], ["Ga", 0.4947, 0.9973, 0.5885], ["Ga", 0.6642, 0.3339, 0.5906], ["Ga", 0.8337, 0.667, 0.5896], ["Ga", 0.8283, 0.1662, 0.587], ["N", 0.1643, 0.6657, 0.5744], ["N", 0.3282, 0.996, 0.5744], ["N", 0.1657, 0.1671, 0.5751], ["N", 0.3305, 0.4967, 0.5748], ["N", 0.4989, 0.8346, 0.5733], ["N", 0.4987, 0.336, 0.5757], ["N", 0.6665, 0.6648, 0.5749], ["N", 0.8316, 0.0, 0.5744], ["N", 0.6606, 0.1669, 0.5751], ["N", 0.8296, 0.4993, 0.5752], ["N", 0.999, 0.8314, 0.575], ["N", 0.9965, 0.3312, 0.5727], ["Ga", 0.1665, 0.6673, 0.5335], ["Ga", 0.3324, 0.9991, 0.5339], ["Ga", 0.167, 0.167, 0.5341], ["Ga", 0.3332, 0.4988, 0.5338], ["Ga", 0.5001, 0.8344, 0.5331], ["Ga", 0.5001, 0.3339, 0.5345], ["Ga", 0.6668, 0.6656, 0.5339], ["Ga", 0.8335, 0.0004, 0.5335], ["Ga", 0.6654, 0.167, 0.5342], ["Ga", 0.8318, 0.4996, 0.5341], ["Ga", 0.0001, 0.8326, 0.5341], ["Ga", 1.0, 0.3329, 0.5329], ["N", 0.0, 0.5, 0.5201], ["N", 0.1667, 0.8333, 0.5201], ["N", 0.0, 0.0, 0.5201], ["N", 0.1667, 0.3333, 0.5201], ["N", 0.3333, 0.6667, 0.5201], ["N", 0.3333, 0.1667, 0.5201], ["N", 0.5, 0.5, 0.5201], ["N", 0.6667, 0.8333, 0.5201], ["N", 0.5, 0.0, 0.5201], ["N", 0.6667, 0.3333, 0.5201], ["N", 0.8333, 0.6667, 0.5201], ["N", 0.8333, 0.1667, 0.5201], ["Ga", 0.0, 0.5, 0.4791], ["Ga", 0.1667, 0.8333, 0.4791], ["Ga", 0.0, 0.0, 0.4791], ["Ga", 0.1667, 0.3333, 0.4791], ["Ga", 0.3333, 0.6667, 0.4791], ["Ga", 0.3333, 0.1667, 0.4791], ["Ga", 0.5, 0.5, 0.4791], ["Ga", 0.6667, 0.8333, 0.4791], ["Ga", 0.5, 0.0, 0.4791], ["Ga", 0.6667, 0.3333, 0.4791], ["Ga", 0.8333, 0.6667, 0.4791], ["Ga", 0.8333, 0.1667, 0.4791], ["N", 0.1667, 0.6667, 0.4657], ["N", 0.3333, 1.0, 0.4657], ["N", 0.1667, 0.1667, 0.4657], ["N", 0.3333, 0.5, 0.4657], ["N", 0.5, 0.8333, 0.4657], ["N", 0.5, 0.3333, 0.4657], ["N", 0.6667, 0.6667, 0.4657], ["N", 0.8333, 1.0, 0.4657], ["N", 0.6667, 0.1667, 0.4657], ["N", 0.8333, 0.5, 0.4657], ["N", 0.0, 0.8333, 0.4657], ["N", 1.0, 0.3333, 0.4657], ["Ga", 0.1667, 0.6667, 0.4247], ["Ga", 0.3333, 1.0, 0.4247], ["Ga", 0.1667, 0.1667, 0.4247], ["Ga", 0.3333, 0.5, 0.4247], ["Ga", 0.5, 0.8333, 0.4247], ["Ga", 0.5, 0.3333, 0.4247], ["Ga", 0.6667, 0.6667, 0.4247], ["Ga", 0.8333, 1.0, 0.4247], ["Ga", 0.6667, 0.1667, 0.4247], ["Ga", 0.8333, 0.5, 0.4247], ["Ga", 0.0, 0.8333, 0.4247], ["Ga", 1.0, 0.3333, 0.4247], ["N", 0.0, 0.5, 0.4113], ["N", 0.1667, 0.8333, 0.4113], ["N", 0.0, 0.0, 0.4113], ["N", 0.1667, 0.3333, 0.4113], ["N", 0.3333, 0.6667, 0.4113], ["N", 0.3333, 0.1667, 0.4113], ["N", 0.5, 0.5, 0.4113], ["N", 0.6667, 0.8333, 0.4113], ["N", 0.5, 0.0, 0.4113], ["N", 0.6667, 0.3333, 0.4113], ["N", 0.8333, 0.6667, 0.4113], ["N", 0.8333, 0.1667, 0.4113], ["Ga", 0.0, 0.5, 0.3703], ["Ga", 0.1667, 0.8333, 0.3703], ["Ga", 0.0, 0.0, 0.3703], ["Ga", 0.1667, 0.3333, 0.3703], ["Ga", 0.3333, 0.6667, 0.3703], ["Ga", 0.3333, 0.1667, 0.3703], ["Ga", 0.5, 0.5, 0.3703], ["Ga", 0.6667, 0.8333, 0.3703], ["Ga", 0.5, 0.0, 0.3703], ["Ga", 0.6667, 0.3333, 0.3703], ["Ga", 0.8333, 0.6667, 0.3703], ["Ga", 0.8333, 0.1667, 0.3703], ["N", 0.1667, 0.6667, 0.3569], ["N", 0.3333, 1.0, 0.3569], ["N", 0.1667, 0.1667, 0.3569], ["N", 0.3333, 0.5, 0.3569], ["N", 0.5, 0.8333, 0.3569], ["N", 0.5, 0.3333, 0.3569], ["N", 0.6667, 0.6667, 0.3569], ["N", 0.8333, 1.0, 0.3569], ["N", 0.6667, 0.1667, 0.3569], ["N", 0.8333, 0.5, 0.3569], ["N", 0.0, 0.8333, 0.3569], ["N", 1.0, 0.3333, 0.3569], ["H", 0.3333, 1.0, 0.3355], ["H", 0.1667, 0.1667, 0.3355], ["H", 0.3333, 0.5, 0.3355], ["H", 0.5, 0.8333, 0.3355], ["H", 0.6667, 0.6667, 0.3355], ["H", 0.6667, 0.1667, 0.3355], ["H", 0.8333, 0.5, 0.3355], ["H", 0.0, 0.8333, 0.3355], ["H", 1.0, 0.3333, 0.3355], ["Ga", 0.9926, 0.4918, 0.9992], ["Ga", 0.1661, 0.8287, 0.9986], ["Ga", 0.0152, 0.0061, 0.0012], ["Ga", 0.1691, 0.3312, 0.0015], ["Ga", 0.3266, 0.6611, 0.0], ["Ga", 0.3423, 0.1682, 0.0006], ["Ga", 0.5013, 0.5131, 0.9992], ["Ga", 0.6755, 0.8349, 0.9978], ["Ga", 0.5123, 0.0048, 0.9973], ["Ga", 0.646, 0.3237, 0.0009], ["Ga", 0.8357, 0.6678, 0.9983], ["Ga", 0.8292, 0.1637, 0.0037], ["N", 0.1596, 0.6613, 0.0134], ["N", 0.3363, 0.9937, 0.0118], ["N", 0.1777, 0.1723, 0.0154], ["N", 0.3321, 0.5016, 0.0143], ["N", 0.5007, 0.8298, 0.011], ["N", 0.4968, 0.3458, 0.0148], ["N", 0.6733, 0.6699, 0.0137], ["N", 0.841, 0.0023, 0.0122], ["N", 0.6667, 0.17, 0.0144], ["N", 0.824, 0.4918, 0.0113], ["N", 0.0025, 0.8326, 0.0132], ["N", 0.9977, 0.328, 0.0143], ["Ga", 0.1658, 0.6662, 0.0541], ["Ga", 0.3334, 0.9983, 0.0535], ["Ga", 0.1686, 0.168, 0.0553], ["Ga", 0.334, 0.5004, 0.0546], ["Ga", 0.5, 0.8325, 0.0531], ["Ga", 0.4994, 0.3357, 0.0549], ["Ga", 0.6677, 0.6665, 0.054], ["Ga", 0.8342, 0.9991, 0.0543], ["Ga", 0.6659, 0.1671, 0.0552], ["Ga", 0.8321, 0.4992, 0.0533], ["Ga", 0.0003, 0.8324, 0.054], ["Ga", 0.0004, 0.3336, 0.0549], ["N", 0.0, 0.5, 0.0678], ["N", 0.1667, 0.8333, 0.0678], ["N", 0.0, 0.0, 0.0678], ["N", 0.1667, 0.3333, 0.0678], ["N", 0.3333, 0.6667, 0.0678], ["N", 0.3333, 0.1667, 0.0678], ["N", 0.5, 0.5, 0.0678], ["N", 0.6667, 0.8333, 0.0678], ["N", 0.5, 0.0, 0.0678], ["N", 0.6667, 0.3333, 0.0678], ["N", 0.8333, 0.6667, 0.0678], ["N", 0.8333, 0.1667, 0.0678], ["Ga", 0.0, 0.5, 0.1089], ["Ga", 0.1667, 0.8333, 0.1089], ["Ga", 0.0, 0.0, 0.1089], ["Ga", 0.1667, 0.3333, 0.1089], ["Ga", 0.3333, 0.6667, 0.1089], ["Ga", 0.3333, 0.1667, 0.1089], ["Ga", 0.5, 0.5, 0.1089], ["Ga", 0.6667, 0.8333, 0.1089], ["Ga", 0.5, 0.0, 0.1089], ["Ga", 0.6667, 0.3333, 0.1089], ["Ga", 0.8333, 0.6667, 0.1089], ["Ga", 0.8333, 0.1667, 0.1089], ["N", 0.1667, 0.6667, 0.1223], ["N", 0.3333, 1.0, 0.1223], ["N", 0.1667, 0.1667, 0.1223], ["N", 0.3333, 0.5, 0.1223], ["N", 0.5, 0.8333, 0.1223], ["N", 0.5, 0.3333, 0.1223], ["N", 0.6667, 0.6667, 0.1223], ["N", 0.8333, 1.0, 0.1223], ["N", 0.6667, 0.1667, 0.1223], ["N", 0.8333, 0.5, 0.1223], ["N", 0.0, 0.8333, 0.1223], ["N", 1.0, 0.3333, 0.1223], ["Ga", 0.1667, 0.6667, 0.1633], ["Ga", 0.3333, 1.0, 0.1633], ["Ga", 0.1667, 0.1667, 0.1633], ["Ga", 0.3333, 0.5, 0.1633], ["Ga", 0.5, 0.8333, 0.1633], ["Ga", 0.5, 0.3333, 0.1633], ["Ga", 0.6667, 0.6667, 0.1633], ["Ga", 0.8333, 1.0, 0.1633], ["Ga", 0.6667, 0.1667, 0.1633], ["Ga", 0.8333, 0.5, 0.1633], ["Ga", 0.0, 0.8333, 0.1633], ["Ga", 1.0, 0.3333, 0.1633], ["N", 0.0, 0.5, 0.1767], ["N", 0.1667, 0.8333, 0.1767], ["N", 0.0, 0.0, 0.1767], ["N", 0.1667, 0.3333, 0.1767], ["N", 0.3333, 0.6667, 0.1767], ["N", 0.3333, 0.1667, 0.1767], ["N", 0.5, 0.5, 0.1767], ["N", 0.6667, 0.8333, 0.1767], ["N", 0.5, 0.0, 0.1767], ["N", 0.6667, 0.3333, 0.1767], ["N", 0.8333, 0.6667, 0.1767], ["N", 0.8333, 0.1667, 0.1767], ["Ga", 0.0, 0.5, 0.2177], ["Ga", 0.1667, 0.8333, 0.2177], ["Ga", 0.0, 0.0, 0.2177], ["Ga", 0.1667, 0.3333, 0.2177], ["Ga", 0.3333, 0.6667, 0.2177], ["Ga", 0.3333, 0.1667, 0.2177], ["Ga", 0.5, 0.5, 0.2177], ["Ga", 0.6667, 0.8333, 0.2177], ["Ga", 0.5, 0.0, 0.2177], ["Ga", 0.6667, 0.3333, 0.2177], ["Ga", 0.8333, 0.6667, 0.2177], ["Ga", 0.8333, 0.1667, 0.2177], ["N", 0.1667, 0.6667, 0.2311], ["N", 0.3333, 1.0, 0.2311], ["N", 0.1667, 0.1667, 0.2311], ["N", 0.3333, 0.5, 0.2311], ["N", 0.5, 0.8333, 0.2311], ["N", 0.5, 0.3333, 0.2311], ["N", 0.6667, 0.6667, 0.2311], ["N", 0.8333, 1.0, 0.2311], ["N", 0.6667, 0.1667, 0.2311], ["N", 0.8333, 0.5, 0.2311], ["N", 0.0, 0.8333, 0.2311], ["N", 1.0, 0.3333, 0.2311], ["H", 0.3333, 1.0, 0.2525], ["H", 0.1667, 0.1667, 0.2525], ["H", 0.3333, 0.5, 0.2525], ["H", 0.5, 0.8333, 0.2525], ["H", 0.6667, 0.6667, 0.2525], ["H", 0.6667, 0.1667, 0.2525], ["H", 0.8333, 0.5, 0.2525], ["H", 0.0, 0.8333, 0.2525], ["H", 1.0, 0.3333, 0.2525], ["O", 0.3569, 0.4393, 0.7043], ["O", 0.5091, 0.3253, 0.6797], ["O", 0.353, 0.6835, 0.7211], ["O", 0.2701, 0.6168, 0.9622], ["In", 0.282, 0.7382, 0.9277], ["O", 0.7928, 0.9784, 0.6816], ["O", 0.1245, 0.2121, 0.878], ["O", 0.3841, 0.8768, 0.7818], ["O", 0.62, 0.5585, 0.7923], ["O", 0.179, 0.4113, 0.8239], ["O", 0.7277, 0.8166, 0.9622], ["Si", 0.5866, 0.0609, 0.7144], ["Si", 0.9714, 0.6233, 0.8833], ["O", 0.5955, 0.3026, 0.9118], ["In", 0.3601, 0.8453, 0.6564], ["O", 0.1598, 0.7503, 0.7286], ["In", 0.4305, 0.1453, 0.9314], ["Si", 0.9278, 0.0222, 0.7015], ["O", 0.7929, 0.4855, 0.8125], ["In", 0.7169, 0.2588, 0.8845], ["O", 0.8522, 0.526, 0.6793], ["In", 0.1659, 0.0462, 0.652], ["O", 0.0576, 0.8934, 0.7429], ["O", 0.3218, 0.1179, 0.8734], ["In", 0.6139, 0.484, 0.8912], ["O", 0.4595, 0.0535, 0.7346], ["O", 0.201, 0.6112, 0.7866], ["O", 0.0844, 0.4841, 0.7168], ["O", 0.5808, 0.2364, 0.853], ["O", 0.8317, 0.7717, 0.7707], ["O", 0.2367, 0.2449, 0.6695], ["O", 0.5046, 0.5413, 0.6293], ["O", 0.9936, 0.988, 0.6259], ["O", 0.595, 0.7828, 0.7875], ["O", 0.1198, 0.0443, 0.9685], ["O", 0.8144, 0.4907, 0.8825], ["O", 0.124, 0.7995, 0.7958], ["In", 0.3738, 0.4474, 0.8411], ["Si", 0.0785, 0.0437, 0.9362], ["O", 0.0285, 0.6594, 0.916], ["O", 0.9743, 0.0973, 0.9287], ["Si", 0.2509, 0.7654, 0.8005], ["O", 0.9573, 0.3852, 0.7958], ["O", 0.3889, 0.3774, 0.8856], ["In", 0.1048, 0.3927, 0.8771], ["O", 0.3614, 0.2639, 0.8283], ["O", 0.288, 0.7593, 0.8328], ["O", 0.1898, 0.6748, 0.6775], ["O", 0.1225, 0.3333, 0.6259], ["Si", 0.2654, 0.215, 0.8877], ["Si", 0.6048, 0.6967, 0.9426], ["O", 0.5256, 0.792, 0.9329], ["O", 0.2405, 0.148, 0.9208], ["O", 0.0348, 0.1771, 0.7145], ["O", 0.1651, 0.3394, 0.9633], ["Si", 0.5857, 0.9636, 0.9354], ["Si", 0.3626, 0.3038, 0.6928], ["In", 0.5035, 0.1613, 0.6518], ["In", 0.8724, 0.0608, 0.8914], ["In", 0.4647, 0.7799, 0.7566], ["In", 0.1736, 0.0254, 0.8059], ["Si", 0.8176, 0.3953, 0.7874], ["O", 0.6959, 0.684, 0.6758], ["O", 0.8634, 0.4909, 0.7578], ["O", 0.1587, 0.801, 0.9589], ["In", 0.0101, 0.6415, 0.6507], ["O", 0.4863, 0.9944, 0.6267], ["O", 0.9818, 0.7591, 0.8696], ["O", 0.8401, 0.1951, 0.6246], ["In", 0.474, 0.1072, 0.7791], ["O", 0.8785, 0.6651, 0.961], ["O", 0.1635, 0.8124, 0.6287], ["O", 0.3741, 0.0473, 0.821], ["O", 0.2945, 0.1233, 0.7717], ["O", 0.8424, 0.6687, 0.6293], ["In", 0.0062, 0.6965, 0.7601], ["In", 0.1886, 0.2196, 0.7519], ["In", 0.6687, 0.5047, 0.6564], ["O", 0.6793, 0.2476, 0.7832], ["O", 0.0473, 0.9789, 0.838], ["Si", 0.0114, 0.7509, 0.9414], ["O", 0.8278, 0.8869, 0.8706], ["Si", 0.9799, 0.3277, 0.6361], ["O", 0.7286, 0.2061, 0.7196], ["O", 0.0805, 0.5819, 0.8672], ["O", 0.3091, 0.5706, 0.8658], ["O", 0.5392, 0.0375, 0.6817], ["Si", 0.71, 0.569, 0.8205], ["O", 0.484, 0.1985, 0.9726], ["O", 0.9776, 0.3362, 0.6702], ["O", 0.8931, 0.2492, 0.8763], ["O", 0.6492, 0.814, 0.6248], ["O", 0.6512, 0.6504, 0.9148], ["O", 0.3038, 0.1909, 0.719], ["Si", 0.6555, 0.6936, 0.7725], ["O", 0.9963, 0.45, 0.9621], ["Si", 0.9196, 0.8433, 0.8515], ["O", 0.5042, 0.5623, 0.9622], ["Si", 0.5004, 0.685, 0.638], ["O", 0.64, 0.0264, 0.967], ["In", 0.1529, 0.363, 0.6909], ["O", 0.1772, 0.3798, 0.7685], ["O", 0.99, 0.4764, 0.6247], ["Si", 0.2009, 0.6491, 0.7114], ["Si", 0.1254, 0.4381, 0.7938], ["O", 0.8234, 0.7292, 0.8276], ["O", 0.5978, 0.9271, 0.7261], ["O", 0.2843, 0.9815, 0.6758], ["O", 0.8513, 0.9335, 0.7302], ["In", 0.8282, 0.8543, 0.651], ["In", 0.8719, 0.3895, 0.7053], ["O", 0.3387, 0.1529, 0.6261], ["Si", 0.2574, 0.6855, 0.8628], ["O", 0.5896, 0.6638, 0.7413], ["In", 0.2515, 0.9772, 0.7193], ["O", 0.0224, 0.8853, 0.9252], ["O", 0.4332, 0.9601, 0.9338], ["O", 0.3115, 0.7965, 0.8874], ["O", 0.4797, 0.735, 0.6687], ["O", 0.5962, 0.5183, 0.8466], ["O", 0.65, 0.3424, 0.6293], ["O", 0.6857, 0.0569, 0.9098], ["O", 0.3639, 0.6819, 0.6237], ["O", 0.1596, 0.4883, 0.9173], ["In", 0.6129, 0.7707, 0.7032], ["O", 0.0086, 0.9541, 0.6842], ["Si", 0.9382, 0.922, 0.756], ["Si", 0.1392, 0.459, 0.9506], ["Si", 0.4203, 0.1712, 0.8443], ["O", 0.0192, 0.0552, 0.7762]]}, "structure_after_r2scan": {"lattice_angstrom": [[9.567, 5.524, 0.0], [-9.567, 5.524, 0.0], [0.0, 0.0, 47.719]], "sites_fractional": [["Ga", 0.9987, 0.4983, 0.5854], ["Ga", 0.1666, 0.8334, 0.5897], ["Ga", 0.0005, 0.0009, 0.5876], ["Ga", 0.1626, 0.3332, 0.5885], ["Ga", 0.3334, 0.6675, 0.586], ["Ga", 0.3351, 0.1664, 0.5882], ["Ga", 0.4991, 0.5026, 0.5894], ["Ga", 0.666, 0.8344, 0.5857], ["Ga", 0.4965, 0.9983, 0.5885], ["Ga", 0.6659, 0.3354, 0.5903], ["Ga", 0.8352, 0.6681, 0.5894], ["Ga", 0.8297, 0.1675, 0.5868], ["N", 0.1662, 0.6673, 0.5746], ["N", 0.3302, 0.9974, 0.5744], ["N", 0.1677, 0.1687, 0.5753], ["N", 0.332, 0.4981, 0.5749], ["N", 0.5005, 0.8355, 0.5734], ["N", 0.5005, 0.3375, 0.5757], ["N", 0.6679, 0.6659, 0.5749], ["N", 0.8332, 0.0013, 0.5745], ["N", 0.6621, 0.168, 0.5751], ["N", 0.8314, 0.5005, 0.5752], ["N", 0.0004, 0.8328, 0.575], ["N", 0.9984, 0.3327, 0.5728], ["Ga", 0.1668, 0.6676, 0.5335], ["Ga", 0.3327, 0.9992, 0.5339], ["Ga", 0.1672, 0.1673, 0.5341], ["Ga", 0.3333, 0.499, 0.5338], ["Ga", 0.5003, 0.8346, 0.533], ["Ga", 0.5003, 0.3342, 0.5344], ["Ga", 0.667, 0.6658, 0.5339], ["Ga", 0.8337, 0.0006, 0.5335], ["Ga", 0.6655, 0.1671, 0.5341], ["Ga", 0.832, 0.4998, 0.534], ["Ga", 0.0003, 0.8328, 0.5341], ["Ga", 0.0002, 0.3331, 0.5329], ["N", 0.0, 0.5, 0.5201], ["N", 0.1667, 0.8333, 0.5201], ["N", 0.0, 0.0, 0.5201], ["N", 0.1667, 0.3333, 0.5201], ["N", 0.3333, 0.6667, 0.5201], ["N", 0.3333, 0.1667, 0.5201], ["N", 0.5, 0.5, 0.5201], ["N", 0.6667, 0.8333, 0.5201], ["N", 0.5, 0.0, 0.5201], ["N", 0.6667, 0.3333, 0.5201], ["N", 0.8333, 0.6667, 0.5201], ["N", 0.8333, 0.1667, 0.5201], ["Ga", 0.0, 0.5, 0.4791], ["Ga", 0.1667, 0.8333, 0.4791], ["Ga", 0.0, 0.0, 0.4791], ["Ga", 0.1667, 0.3333, 0.4791], ["Ga", 0.3333, 0.6667, 0.4791], ["Ga", 0.3333, 0.1667, 0.4791], ["Ga", 0.5, 0.5, 0.4791], ["Ga", 0.6667, 0.8333, 0.4791], ["Ga", 0.5, 0.0, 0.4791], ["Ga", 0.6667, 0.3333, 0.4791], ["Ga", 0.8333, 0.6667, 0.4791], ["Ga", 0.8333, 0.1667, 0.4791], ["N", 0.1667, 0.6667, 0.4657], ["N", 0.3333, 1.0, 0.4657], ["N", 0.1667, 0.1667, 0.4657], ["N", 0.3333, 0.5, 0.4657], ["N", 0.5, 0.8333, 0.4657], ["N", 0.5, 0.3333, 0.4657], ["N", 0.6667, 0.6667, 0.4657], ["N", 0.8333, 1.0, 0.4657], ["N", 0.6667, 0.1667, 0.4657], ["N", 0.8333, 0.5, 0.4657], ["N", 0.0, 0.8333, 0.4657], ["N", 1.0, 0.3333, 0.4657], ["Ga", 0.1667, 0.6667, 0.4247], ["Ga", 0.3333, 1.0, 0.4247], ["Ga", 0.1667, 0.1667, 0.4247], ["Ga", 0.3333, 0.5, 0.4247], ["Ga", 0.5, 0.8333, 0.4247], ["Ga", 0.5, 0.3333, 0.4247], ["Ga", 0.6667, 0.6667, 0.4247], ["Ga", 0.8333, 1.0, 0.4247], ["Ga", 0.6667, 0.1667, 0.4247], ["Ga", 0.8333, 0.5, 0.4247], ["Ga", 0.0, 0.8333, 0.4247], ["Ga", 1.0, 0.3333, 0.4247], ["N", 0.0, 0.5, 0.4113], ["N", 0.1667, 0.8333, 0.4113], ["N", 0.0, 0.0, 0.4113], ["N", 0.1667, 0.3333, 0.4113], ["N", 0.3333, 0.6667, 0.4113], ["N", 0.3333, 0.1667, 0.4113], ["N", 0.5, 0.5, 0.4113], ["N", 0.6667, 0.8333, 0.4113], ["N", 0.5, 0.0, 0.4113], ["N", 0.6667, 0.3333, 0.4113], ["N", 0.8333, 0.6667, 0.4113], ["N", 0.8333, 0.1667, 0.4113], ["Ga", 0.0, 0.5, 0.3703], ["Ga", 0.1667, 0.8333, 0.3703], ["Ga", 0.0, 0.0, 0.3703], ["Ga", 0.1667, 0.3333, 0.3703], ["Ga", 0.3333, 0.6667, 0.3703], ["Ga", 0.3333, 0.1667, 0.3703], ["Ga", 0.5, 0.5, 0.3703], ["Ga", 0.6667, 0.8333, 0.3703], ["Ga", 0.5, 0.0, 0.3703], ["Ga", 0.6667, 0.3333, 0.3703], ["Ga", 0.8333, 0.6667, 0.3703], ["Ga", 0.8333, 0.1667, 0.3703], ["N", 0.1667, 0.6667, 0.3569], ["N", 0.3333, 1.0, 0.3569], ["N", 0.1667, 0.1667, 0.3569], ["N", 0.3333, 0.5, 0.3569], ["N", 0.5, 0.8333, 0.3569], ["N", 0.5, 0.3333, 0.3569], ["N", 0.6667, 0.6667, 0.3569], ["N", 0.8333, 1.0, 0.3569], ["N", 0.6667, 0.1667, 0.3569], ["N", 0.8333, 0.5, 0.3569], ["N", 0.0, 0.8333, 0.3569], ["N", 1.0, 0.3333, 0.3569], ["H", 0.3333, 1.0, 0.3355], ["H", 0.1667, 0.1667, 0.3355], ["H", 0.3333, 0.5, 0.3355], ["H", 0.5, 0.8333, 0.3355], ["H", 0.6667, 0.6667, 0.3355], ["H", 0.6667, 0.1667, 0.3355], ["H", 0.8333, 0.5, 0.3355], ["H", 0.0, 0.8333, 0.3355], ["H", 1.0, 0.3333, 0.3355], ["Ga", 0.9935, 0.4918, 0.9992], ["Ga", 0.1662, 0.8289, 0.9987], ["Ga", 0.0152, 0.0061, 0.0011], ["Ga", 0.1687, 0.3309, 0.0013], ["Ga", 0.3266, 0.6605, 0.9999], ["Ga", 0.3431, 0.1688, 0.0004], ["Ga", 0.5016, 0.513, 0.9993], ["Ga", 0.6757, 0.8343, 0.9978], ["Ga", 0.5127, 0.0042, 0.9976], ["Ga", 0.6466, 0.3244, 0.0007], ["Ga", 0.8363, 0.6676, 0.9983], ["Ga", 0.8289, 0.1636, 0.0032], ["N", 0.1603, 0.6617, 0.0133], ["N", 0.3369, 0.9941, 0.0117], ["N", 0.178, 0.1722, 0.0152], ["N", 0.3322, 0.5012, 0.0142], ["N", 0.501, 0.8292, 0.0111], ["N", 0.4974, 0.3459, 0.0149], ["N", 0.6739, 0.6696, 0.0137], ["N", 0.841, 0.0023, 0.0122], ["N", 0.6667, 0.1701, 0.0144], ["N", 0.8252, 0.492, 0.0113], ["N", 0.0031, 0.8328, 0.0132], ["N", 0.9975, 0.3276, 0.0142], ["Ga", 0.1659, 0.6662, 0.054], ["Ga", 0.3335, 0.9984, 0.0535], ["Ga", 0.1688, 0.1682, 0.0551], ["Ga", 0.3339, 0.5004, 0.0545], ["Ga", 0.4999, 0.8322, 0.0531], ["Ga", 0.4994, 0.3358, 0.055], ["Ga", 0.6677, 0.6664, 0.054], ["Ga", 0.8342, 0.9992, 0.0542], ["Ga", 0.666, 0.1672, 0.0552], ["Ga", 0.8321, 0.4991, 0.0533], ["Ga", 0.0003, 0.8324, 0.054], ["Ga", 0.0003, 0.3334, 0.0548], ["N", 0.0, 0.5, 0.0678], ["N", 0.1667, 0.8333, 0.0678], ["N", 0.0, 0.0, 0.0678], ["N", 0.1667, 0.3333, 0.0678], ["N", 0.3333, 0.6667, 0.0678], ["N", 0.3333, 0.1667, 0.0678], ["N", 0.5, 0.5, 0.0678], ["N", 0.6667, 0.8333, 0.0678], ["N", 0.5, 0.0, 0.0678], ["N", 0.6667, 0.3333, 0.0678], ["N", 0.8333, 0.6667, 0.0678], ["N", 0.8333, 0.1667, 0.0678], ["Ga", 0.0, 0.5, 0.1089], ["Ga", 0.1667, 0.8333, 0.1089], ["Ga", 0.0, 0.0, 0.1089], ["Ga", 0.1667, 0.3333, 0.1089], ["Ga", 0.3333, 0.6667, 0.1089], ["Ga", 0.3333, 0.1667, 0.1089], ["Ga", 0.5, 0.5, 0.1089], ["Ga", 0.6667, 0.8333, 0.1089], ["Ga", 0.5, 0.0, 0.1089], ["Ga", 0.6667, 0.3333, 0.1089], ["Ga", 0.8333, 0.6667, 0.1089], ["Ga", 0.8333, 0.1667, 0.1089], ["N", 0.1667, 0.6667, 0.1223], ["N", 0.3333, 1.0, 0.1223], ["N", 0.1667, 0.1667, 0.1223], ["N", 0.3333, 0.5, 0.1223], ["N", 0.5, 0.8333, 0.1223], ["N", 0.5, 0.3333, 0.1223], ["N", 0.6667, 0.6667, 0.1223], ["N", 0.8333, 1.0, 0.1223], ["N", 0.6667, 0.1667, 0.1223], ["N", 0.8333, 0.5, 0.1223], ["N", 0.0, 0.8333, 0.1223], ["N", 1.0, 0.3333, 0.1223], ["Ga", 0.1667, 0.6667, 0.1633], ["Ga", 0.3333, 1.0, 0.1633], ["Ga", 0.1667, 0.1667, 0.1633], ["Ga", 0.3333, 0.5, 0.1633], ["Ga", 0.5, 0.8333, 0.1633], ["Ga", 0.5, 0.3333, 0.1633], ["Ga", 0.6667, 0.6667, 0.1633], ["Ga", 0.8333, 1.0, 0.1633], ["Ga", 0.6667, 0.1667, 0.1633], ["Ga", 0.8333, 0.5, 0.1633], ["Ga", 0.0, 0.8333, 0.1633], ["Ga", 1.0, 0.3333, 0.1633], ["N", 0.0, 0.5, 0.1767], ["N", 0.1667, 0.8333, 0.1767], ["N", 0.0, 0.0, 0.1767], ["N", 0.1667, 0.3333, 0.1767], ["N", 0.3333, 0.6667, 0.1767], ["N", 0.3333, 0.1667, 0.1767], ["N", 0.5, 0.5, 0.1767], ["N", 0.6667, 0.8333, 0.1767], ["N", 0.5, 0.0, 0.1767], ["N", 0.6667, 0.3333, 0.1767], ["N", 0.8333, 0.6667, 0.1767], ["N", 0.8333, 0.1667, 0.1767], ["Ga", 0.0, 0.5, 0.2177], ["Ga", 0.1667, 0.8333, 0.2177], ["Ga", 0.0, 0.0, 0.2177], ["Ga", 0.1667, 0.3333, 0.2177], ["Ga", 0.3333, 0.6667, 0.2177], ["Ga", 0.3333, 0.1667, 0.2177], ["Ga", 0.5, 0.5, 0.2177], ["Ga", 0.6667, 0.8333, 0.2177], ["Ga", 0.5, 0.0, 0.2177], ["Ga", 0.6667, 0.3333, 0.2177], ["Ga", 0.8333, 0.6667, 0.2177], ["Ga", 0.8333, 0.1667, 0.2177], ["N", 0.1667, 0.6667, 0.2311], ["N", 0.3333, 1.0, 0.2311], ["N", 0.1667, 0.1667, 0.2311], ["N", 0.3333, 0.5, 0.2311], ["N", 0.5, 0.8333, 0.2311], ["N", 0.5, 0.3333, 0.2311], ["N", 0.6667, 0.6667, 0.2311], ["N", 0.8333, 1.0, 0.2311], ["N", 0.6667, 0.1667, 0.2311], ["N", 0.8333, 0.5, 0.2311], ["N", 0.0, 0.8333, 0.2311], ["N", 1.0, 0.3333, 0.2311], ["H", 0.3333, 1.0, 0.2525], ["H", 0.1667, 0.1667, 0.2525], ["H", 0.3333, 0.5, 0.2525], ["H", 0.5, 0.8333, 0.2525], ["H", 0.6667, 0.6667, 0.2525], ["H", 0.6667, 0.1667, 0.2525], ["H", 0.8333, 0.5, 0.2525], ["H", 0.0, 0.8333, 0.2525], ["H", 1.0, 0.3333, 0.2525], ["O", 0.3611, 0.4416, 0.7027], ["O", 0.5147, 0.327, 0.6796], ["O", 0.3603, 0.6897, 0.7208], ["O", 0.2707, 0.6163, 0.9619], ["In", 0.2808, 0.7389, 0.9278], ["O", 0.801, 0.9799, 0.681], ["O", 0.1229, 0.2116, 0.8779], ["O", 0.3853, 0.8764, 0.7821], ["O", 0.6192, 0.5608, 0.7922], ["O", 0.1752, 0.4099, 0.825], ["O", 0.7269, 0.8163, 0.9621], ["Si", 0.5933, 0.0657, 0.7146], ["Si", 0.9716, 0.6247, 0.883], ["O", 0.5955, 0.3025, 0.9117], ["In", 0.3693, 0.8491, 0.6571], ["O", 0.1631, 0.7498, 0.7284], ["In", 0.4305, 0.1466, 0.9314], ["Si", 0.935, 0.0218, 0.7011], ["O", 0.7921, 0.4867, 0.8123], ["In", 0.7159, 0.2584, 0.8842], ["O", 0.8575, 0.5276, 0.6792], ["In", 0.1715, 0.0403, 0.6514], ["O", 0.0628, 0.8936, 0.7433], ["O", 0.3192, 0.1164, 0.8731], ["In", 0.6137, 0.4828, 0.891], ["O", 0.4631, 0.0519, 0.7348], ["O", 0.2, 0.6096, 0.7874], ["O", 0.0924, 0.4851, 0.7163], ["O", 0.5792, 0.2395, 0.8531], ["O", 0.8344, 0.7722, 0.7705], ["O", 0.2405, 0.2404, 0.6692], ["O", 0.5078, 0.543, 0.6294], ["O", 0.9981, 0.9915, 0.626], ["O", 0.6019, 0.7894, 0.7871], ["O", 0.1183, 0.0436, 0.9683], ["O", 0.8151, 0.4916, 0.882], ["O", 0.1261, 0.8, 0.7962], ["In", 0.3741, 0.4482, 0.8415], ["Si", 0.0774, 0.0436, 0.9361], ["O", 0.028, 0.6605, 0.9157], ["O", 0.9725, 0.0966, 0.9287], ["Si", 0.2524, 0.7651, 0.8009], ["O", 0.956, 0.3847, 0.7963], ["O", 0.3883, 0.3757, 0.8856], ["In", 0.1041, 0.3932, 0.876], ["O", 0.3591, 0.2642, 0.8283], ["O", 0.2921, 0.7621, 0.8331], ["O", 0.1955, 0.6774, 0.6772], ["O", 0.1261, 0.3378, 0.6262], ["Si", 0.2634, 0.2137, 0.8876], ["Si", 0.6038, 0.6963, 0.9426], ["O", 0.5254, 0.7925, 0.933], ["O", 0.2386, 0.1463, 0.9205], ["O", 0.0402, 0.1776, 0.714], ["O", 0.1658, 0.3392, 0.9632], ["Si", 0.5854, 0.9641, 0.9354], ["Si", 0.3672, 0.3046, 0.6924], ["In", 0.5107, 0.1648, 0.6516], ["In", 0.8724, 0.0625, 0.8911], ["In", 0.472, 0.7882, 0.7562], ["In", 0.1739, 0.0261, 0.8056], ["Si", 0.8177, 0.3961, 0.7874], ["O", 0.7019, 0.6857, 0.6761], ["O", 0.8656, 0.4913, 0.7579], ["O", 0.1581, 0.8013, 0.9589], ["In", 0.0155, 0.6459, 0.6508], ["O", 0.4906, 0.9958, 0.6267], ["O", 0.9819, 0.7607, 0.8693], ["O", 0.8431, 0.198, 0.6245], ["In", 0.4748, 0.1074, 0.7793], ["O", 0.8785, 0.6653, 0.961], ["O", 0.1649, 0.82, 0.6289], ["O", 0.3744, 0.0483, 0.8209], ["O", 0.2973, 0.1252, 0.7716], ["O", 0.8452, 0.67, 0.6291], ["In", 0.0116, 0.696, 0.7602], ["In", 0.1922, 0.2217, 0.7517], ["In", 0.6739, 0.5068, 0.6566], ["O", 0.6796, 0.2482, 0.7834], ["O", 0.0457, 0.9797, 0.8374], ["Si", 0.0109, 0.7511, 0.9413], ["O", 0.8274, 0.888, 0.8704], ["Si", 0.9821, 0.3308, 0.636], ["O", 0.7323, 0.2126, 0.7203], ["O", 0.0826, 0.5854, 0.867], ["O", 0.3109, 0.5725, 0.8659], ["O", 0.5485, 0.0432, 0.6818], ["Si", 0.7091, 0.5697, 0.8204], ["O", 0.4843, 0.2021, 0.9723], ["O", 0.9788, 0.3367, 0.67], ["O", 0.8924, 0.2503, 0.876], ["O", 0.653, 0.8153, 0.6248], ["O", 0.6494, 0.6486, 0.9148], ["O", 0.31, 0.1946, 0.7191], ["Si", 0.6591, 0.6965, 0.7724], ["O", 0.9977, 0.4509, 0.9621], ["Si", 0.9189, 0.8442, 0.8512], ["O", 0.5043, 0.5623, 0.9623], ["Si", 0.5043, 0.6868, 0.638], ["O", 0.64, 0.0273, 0.967], ["In", 0.1563, 0.3608, 0.6892], ["O", 0.177, 0.3776, 0.7697], ["O", 0.9932, 0.48, 0.6248], ["Si", 0.2068, 0.6506, 0.7111], ["Si", 0.1236, 0.4366, 0.7946], ["O", 0.822, 0.7296, 0.8276], ["O", 0.6077, 0.9331, 0.726], ["O", 0.2923, 0.9827, 0.6762], ["O", 0.8569, 0.9324, 0.7295], ["In", 0.8327, 0.8542, 0.6506], ["In", 0.8793, 0.3925, 0.7054], ["O", 0.3447, 0.1541, 0.626], ["Si", 0.2597, 0.6877, 0.863], ["O", 0.5925, 0.6653, 0.7412], ["In", 0.2555, 0.9791, 0.7194], ["O", 0.0215, 0.8851, 0.925], ["O", 0.4329, 0.9608, 0.934], ["O", 0.3139, 0.7987, 0.8876], ["O", 0.4864, 0.7381, 0.6688], ["O", 0.5954, 0.5186, 0.8464], ["O", 0.6552, 0.3459, 0.6291], ["O", 0.6854, 0.0569, 0.9098], ["O", 0.3676, 0.6847, 0.6239], ["O", 0.1572, 0.4856, 0.9169], ["In", 0.6193, 0.7731, 0.7032], ["O", 0.0162, 0.9525, 0.6843], ["Si", 0.942, 0.9218, 0.7559], ["Si", 0.1394, 0.4584, 0.9502], ["Si", 0.4189, 0.1718, 0.8442], ["O", 0.0218, 0.0561, 0.7758]]}, "definitions": "The barrier for holes is the channel's valence edge less the insulator's, and that for electrons is the insulator's conduction edge less the channel's. By our own rule, the glass's valence edge passes over one filled level for every 20 anions, which in oxides usually puts it 0.2 to 0.7 eV under the highest, and with nitrogen can put it further. Its conduction edge passes over up to as many empty levels that are spread over fewer than ten atoms.", "run_times": ["r²SCAN and HSE06 on the channel's crystal (4 atoms): 11 s on 16 vCPUs (Intel Xeon).", "melt, quench and vibrations of the glass with PET-MAD, 6 runs (121 atoms): 1,505 to 3,036 s each on 4 vCPUs (AMD EPYC, Intel Xeon).", "r²SCAN relaxation of the glass in the DFT code, 6 runs (121 atoms): 483 to 802 s each on 16 vCPUs (AMD EPYC, Intel Xeon).", "levels of the glass in the DFT code, once with HSE06 and twice with dielectric-dependent PBE0, 6 runs (121 atoms): 249 to 633 s each on 16 vCPUs (AMD EPYC, Intel Xeon).", "melt and quench of the insulator on the channel with PET-MAD, 10 runs (298 atoms): 911 to 1,715 s each on 16 vCPUs (AMD EPYC, Intel Xeon).", "r²SCAN relaxation of the stack in the DFT code, 10 runs (388 atoms): 369 to 1,154 s each on 16 vCPUs (AMD EPYC, Intel Xeon)."]}